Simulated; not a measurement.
{"formula": "Sr4Mg3Ag2", "space_group": "C2/m", "property": "relaxed structure and formation energy", "method": {"name": "r²SCAN", "program": "dft", "known_error": "On alloys and other crystals with few anions or none in our tests, it missed measured formation enthalpies by 0.05 eV per atom and volumes by 1.5% on average. Its competing phases and elements may have used any of our builds. Put on one zero, their energies agreed within 0.13 meV per atom in nine of ten, but about one magnetic run in fifty ended in another state."}, "notes": ["A learned potential took the relaxation's first steps, and DFT finished it. No distortion of lower symmetry was looked for, except any that an order of spins or orbitals brings, so the crystal may be unstable against one.", "The hull is built from a list of measured and predicted phases of these elements, in the same method. Most of those were relaxed by a learned potential and then loosely by DFT, which in a few left the potential's cell as it was.", "In our tests the cohesive energies of 22 transition metals missed by 0.4 eV per atom on average, and a compound carries its elements' errors in proportion.", "The states at the Fermi level are averaged over about 0.1 eV.", "A label such as Sr1 counts that element's sites, in the structure's order.", "The formation energy is relative to fcc Sr (ferromagnetic in r²SCAN, unlike the real metal; the moments lower that metal by about 8 meV per Sr atom), hcp Mg and fcc Ag.", "Our list of phases has no other structure of this formula, so none was compared."], "structure": {"cell": {"a": 17.671, "b": 4.484, "c": 8.121, "beta": 109.91}, "sites": [["Sr", "4i", 0.2307, 0, 0.189], ["Sr", "4i", 0.4201, 0, 0.6352], ["Mg", "2a", 0, 0, 0], ["Mg", "4i", 0.0918, 0, 0.7253], ["Ag", "4i", 0.4024, 0, 0.0519]], "relaxed_in": "r²SCAN", "before_relaxation": {"source": "a calculated one from the Alexandria database", "space_group": "C2/m", "cell": {"a": 17.887, "b": 4.447, "c": 8.15, "beta": 109.71}, "sites": [["Sr", "4i", 0.2318, 0, 0.1937], ["Sr", "4i", 0.4218, 0, 0.6371], ["Mg", "2a", 0, 0, 0], ["Mg", "4i", 0.0927, 0, 0.7233], ["Ag", "4i", 0.3997, 0, 0.0488]]}}, "values": {"formation_energy_eV_per_atom": -0.132, "energy_above_hull_meV_per_atom": 53, "cohesive_energy_eV_per_atom": 2.14, "band_gap_eV": 0.0, "states_at_fermi_level_per_eV_per_atom": 0.71, "unenhanced_sommerfeld_coefficient_mJ_per_K2_per_mol_of_atoms": 1.68, "density_g_per_cm3": 3.51, "volume_Å3_per_atom": 33.62, "magnetic_order": "none", "dimensions_of_bonding": 3, "is_polar": false, "nearest_neighbours_Å": {"Mg–Ag": 2.86, "Sr–Ag": 3.3}, "neighbours": {"Sr1": "3 Ag (2 at 3.36 and 1 at 3.57 Å), 4 Mg (2 at 3.72, 1 at 3.73 and 1 at 3.84 Å) and 5 Sr (1 at 4.01, 2 at 4.04 and 2 at 4.09 Å)", "Sr2": "2 Ag at 3.30 and 3.50 Å, 6 Mg (2 at 3.60 and 4 at 3.64 Å) and 4 Sr (1 at 4.01, 2 at 4.09 and 1 at 4.13 Å)", "Mg1": "4 Ag at 2.95 Å, 2 Mg at 3.17 Å and 6 Sr (4 at 3.60 and 2 at 3.84 Å)", "Mg2": "2 Ag at 2.86 Å (103° apart), 1 Mg at 3.17 Å and 7 Sr (4 at 3.64, 2 at 3.72 and 1 at 3.73 Å)", "Ag": "4 Mg (2 at 2.86 and 2 at 2.95 Å) and 5 Sr at 3.30 to 3.57 Å"}, "shortest_distances_of_other_pairs_Å": {"Ag–Ag": 3.82}, "lowest_mixture_of_other_formulas": [{"formula": "SrMg2", "space_group": "P6_3/mmc", "share_of_atoms": 0.5, "formation_energy_eV_per_atom": -0.111, "structure_is_from": "the Materials Project"}, {"formula": "Sr3Ag2", "space_group": "R-3", "share_of_atoms": 0.278, "formation_energy_eV_per_atom": -0.236, "structure_is_from": "the Materials Project"}, {"formula": "SrAg", "space_group": "Pnma", "share_of_atoms": 0.222, "formation_energy_eV_per_atom": -0.289, "structure_is_from": "the Materials Project"}], "energy_above_that_mixture_meV_per_atom": 53}, "notes_on_the_results": {"notes": ["No lower state came from starting with parallel or opposed spins."]}, "run_times": {"relaxation_and_ground_state": ["The learned potential PET-MAD, first guess at the structure, which DFT may not use (9 atoms): 13 s on 4 vCPUs (AMD EPYC).", "r²SCAN single point, 3 runs (9 atoms): from 10 s (128 k-points, light settings) to 41 s (36 k-points, spin-polarised) on 4 vCPUs (AMD EPYC), summing to 67 s.", "r²SCAN single point, 8 runs: from 13 s (9 atoms, 405 k-points) to 51 s (9 atoms, 135 k-points, spin-polarised, light settings) on 16 vCPUs (AMD EPYC), summing to 3.9 min.", "r²SCAN relaxation (9 atoms, 135 k-points, 5 steps): 13 s on 16 vCPUs (AMD EPYC).", "r²SCAN single point with band energies (9 atoms, 160 k-points, bands at 214 k-points): 13 s on 16 vCPUs (AMD EPYC).", "Together these used 75 vCPU-minutes."]}}